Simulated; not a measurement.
{"formula": "Tl3USe3", "space_group": "P2_1/m", "property": "orbital make-up of the electronic states", "method": {"name": "r²SCAN+rVV10, with Löwdin's projections of the states", "program": "our DFT code", "known_error": "In our tests on 61 crystals, our DFT code and VASP agreed within 0.05 eV on a centre and 1 point on a share nine times in ten, but another choice of orbitals often changes a share by 10 to 60% of itself, and typically moves a centre by 0.1 eV, or by 0.3 for an early metal's d and 0.7 for a metal's p."}, "notes": ["Our DFT code projects the states on free atoms' orbitals, made orthogonal by Löwdin's method, and our own script averages over energy, so counts and shares are approximate.", "A shell's centre is the mean energy of the middle 80% of its filled states, over all its element's atoms, and its marks are the means around their 10% and 90% points. Its count includes its share of the bonds, so a formally empty shell has one too.", "Energies are from the Fermi level, and states are counted down to −12 eV, or −17 for Tl 6s, Tl 6p, U 6d and Se 4p. A shell may have gaps between its marks, so its centre is a mean and needn't be a level. Weight in a distant band can pull a mark far out, and the centre too.", "In reality the 5f states of U are much changed by spin–orbit coupling and by correlation, which are left out, so their figures are only a rough guide.", "Densities of states are of both spins, and are converged to about 5%, except beside narrow peaks and in dips. Those at the Fermi level are averaged over about 0.1 eV, so beside a steep edge they take in its tail.", "The rest of the states lies in shells that aren't named, such as most elements' outer s, or in no orbital, as between the atoms. Most metals' empty p shells aren't projected on, so their neighbours' counts and shares take in part of that weight.", "The d shell of U is wide enough to take in part of the neighbours' states, so its weight in the filled states and at the Fermi level can be too high.", "These states are calculated without spin–orbit coupling, which would split Se 4p and Tl 6p.", "The remaining notes are on the crystal's structure and ground state.", "A partly filled 5f shell has several states in r²SCAN, and a calculation can end in one that is up to 0.1 eV per atom above the lowest, with another gap and another ranking of the magnetic orders.", "The ground state's moments on uranium are the spins alone, without the orbital moments that spin–orbit coupling brings. The real moments on uranium, and their order, may be quite different, or they may vanish.", "r²SCAN puts the filled 5f levels of uranium too high and the empty ones too low, which can close a gap, and then makes its magnetic order unreliable.", "r²SCAN+rVV10 can give a metal moments that are too large, or that the real one lacks, and can choose the wrong order."], "caution": "The crystal's structure or ground state is in some doubt; see the notes after the results.", "structure": {"cell": {"a": 8.822, "b": 4.213, "c": 12.144, "beta": 82.92}, "sites": [["Tl", "2e", 0.1054, 0.25, 0.1548], ["Tl", "2e", 0.1751, 0.25, 0.6404], ["Tl", "2e", 0.6772, 0.25, 0.6122], ["U", "2e", 0.6147, 0.25, 0.1211], ["Se", "2e", 0.1578, 0.25, 0.8959], ["Se", "2e", 0.6141, 0.25, 0.8786], ["Se", "2e", 0.5772, 0.25, 0.3602]], "relaxed_in": "r²SCAN+rVV10", "starting_structure": "a calculated one from the Alexandria database"}, "values": {"filled_shells": {"Tl 6s": {"electrons_per_atom": 1.8, "centre_eV": -6.04, "lower_mark_eV": -7.6, "upper_mark_eV": -2.6}, "Tl 6p": {"electrons_per_atom": 1.1, "centre_eV": null, "lower_mark_eV": null, "upper_mark_eV": -1.9}, "U 6d": {"electrons_per_atom": 2.1, "centre_eV": null, "lower_mark_eV": null, "upper_mark_eV": -2.2}, "U 5f": {"electrons_per_atom": 3.1, "centre_eV": -0.73, "lower_mark_eV": -2.8, "upper_mark_eV": -0.2}, "Se 4p": {"electrons_per_atom": 4.4, "centre_eV": -3.44, "lower_mark_eV": -5.8, "upper_mark_eV": -2.4}}, "states_at_the_fermi_level_per_eV_per_atom": 0.24, "mean_states_per_eV_per_atom_in_ranges_from_the_fermi_level": {"−1.5 to 0 eV": 0.29, "−0.3 to 0 eV": 0.32, "0 to 0.3 eV": 0.27, "0 to 1.5 eV": 0.79}, "shares_at_the_fermi_level_percent": {"Tl 6p": 42, "U 5f": 36, "Se 4p": 8, "U 6d": 5, "Tl 6s": 3, "the rest": 6}, "states_at_the_fermi_level_per_eV_per_atom_of_its_element": {"Tl 6s": 0.015, "Tl 6p": 0.23, "U 6d": 0.09, "U 5f": 0.6, "Se 4p": 0.042}}, "ground_state": {"method": "r²SCAN+rVV10", "program": "our DFT code", "energy_above_hull_meV_per_atom": 41, "magnetic_order": "ferromagnetic", "kind_of_order_is_decided_in_this_method": false}, "notes_on_the_results": {"notes": ["Part of Tl 6p lies far down, among the s bands, which pull its lower mark down to −12.7 eV, and can pull its centre too, which comes out at −4.70 eV, so neither is given as a value.", "Part of U 6d lies far down, among the s bands, which pull its lower mark down to −13.6 eV, and can pull its centre too, which comes out at −4.94 eV, so neither is given as a value.", "Within 1.5 eV of the Fermi level the density of states, per eV and atom and averaged over about 0.1 eV, is highest (1.64) at +1.45 eV. Unaveraged, it is under 0.002, as in a gap or a very light band, from about −1.79 to −0.79 eV.", "The remaining notes are on the crystal's structure and ground state.", "The crystal's relaxation moved far from the starting structure.", "The magnetic order is undecided, since the lowest states are too close to rank with confidence.", "Spin–orbit coupling takes the ground state's density of states at the Fermi level from 0.24 to 0.31 per eV per atom."]}, "run_times": {"this_property": ["Our DFT code, r²SCAN+rVV10 single point with density of states (14 atoms, 108 k-points, 768-point k-mesh for the density of states, spin-polarised): 7.8 min on 16 vCPUs (Intel Xeon)."]}}